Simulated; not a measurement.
{"formula": "Ca2Pt4Ga3", "space_group": "Cmce", "property": "orbital make-up of the electronic states", "method": {"name": "r²SCAN, with Löwdin's projections of the states", "program": "our DFT code", "known_error": "In our tests on 61 crystals, our DFT code and VASP agreed within 0.05 eV on a centre and 1 point on a share nine times in ten, but another choice of orbitals often changes a share by 10 to 60% of itself, and typically moves a centre by 0.1 eV, or by 0.3 for an early metal's d and 0.7 for a metal's p."}, "notes": ["Our DFT code projects the states on free atoms' orbitals, made orthogonal by Löwdin's method, and our own script averages over energy, so counts and shares are approximate.", "A shell's centre is the mean energy of the middle 80% of its filled states, over all its element's atoms, and its marks are the means around their 10% and 90% points. Its count includes its share of the bonds, so a formally empty shell has one too.", "Energies are from the Fermi level, and states are counted down to −12 eV, or −17 for Ga 4s and Ga 4p. A shell may have gaps between its marks, so its centre is a mean and needn't be a level. Weight in a distant band can pull a mark far out, and the centre too.", "Densities of states are of both spins, and are converged to about 5%, except beside narrow peaks and in dips. Those at the Fermi level are averaged over about 0.1 eV, so beside a steep edge they take in its tail.", "The rest of the states lies in shells that aren't named, such as most elements' outer s, or in no orbital, as between the atoms. Most metals' empty p shells aren't projected on, so their neighbours' counts and shares take in part of that weight.", "The empty d shell of Ca is projected on for the shares, and not for the counts.", "The d shell of Ca is wide enough to take in part of the neighbours' states, so its weight at the Fermi level can be too high.", "These states are calculated without spin–orbit coupling, which would split Pt 5d."], "structure": {"cell": {"a": 5.669, "b": 15.222, "c": 7.442}, "sites": [["Ca", "8f", 0, 0.1042, 0.4088], ["Pt", "8e", 0.25, 0.4346, 0.25], ["Pt", "8f", 0, 0.1809, 0.0226], ["Ga", "4a", 0, 0, 0], ["Ga", "8e", 0.25, 0.2666, 0.25]], "relaxed_in": "r²SCAN", "starting_structure": "a calculated one from the Alexandria database"}, "values": {"filled_shells": {"Pt 5d": {"electrons_per_atom": 9.1, "centre_eV": -3.49, "lower_mark_eV": -5.2, "upper_mark_eV": -2.0}, "Ga 4s": {"electrons_per_atom": 1.3, "centre_eV": -7.11, "lower_mark_eV": -9.5, "upper_mark_eV": -1.7}, "Ga 4p": {"electrons_per_atom": 2.4, "centre_eV": -3.72, "lower_mark_eV": -7.0, "upper_mark_eV": -0.7}}, "states_at_the_fermi_level_per_eV_per_atom": 0.33, "mean_states_per_eV_per_atom_in_ranges_from_the_fermi_level": {"−1.5 to 0 eV": 0.34, "−0.3 to 0 eV": 0.31, "0 to 0.3 eV": 0.33, "0 to 1.5 eV": 0.38}, "shares_at_the_fermi_level_percent": {"Ga 4p": 34, "Pt 5d": 26, "Ca 3d": 16, "Ga 4s": 7, "the rest": 17}, "states_at_the_fermi_level_per_eV_per_atom_of_its_element": {"Ca 3d": 0.24, "Pt 5d": 0.19, "Ga 4s": 0.066, "Ga 4p": 0.34}}, "ground_state": {"method": "r²SCAN", "program": "our DFT code", "energy_above_hull_meV_per_atom": 6, "magnetic_order": "none"}, "notes_on_the_results": {"notes": ["Within 1.5 eV of the Fermi level the density of states, per eV and atom and averaged over about 0.1 eV, is highest (0.44) at +1.05 eV. Within 1.5 eV of the Fermi level it is lowest (0.30) at −0.15 eV."]}, "run_times": {"this_property": ["Our DFT code, r²SCAN single point with density of states, 2 runs (18 atoms, 245 k-points, 1,521-point k-mesh for the density of states): 85 to 94 s each on 16 vCPUs (AMD EPYC).", "Of these, the runs added for the analysis of the shells (methods run: r²SCAN) used 23 vCPU-minutes.", "Of these, the runs added for the analysis of the Fermi level (methods run: r²SCAN) used 25 vCPU-minutes.", "A calculation may also rest on runs that weren't added for it."]}}